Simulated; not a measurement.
{"formula": "ZnS", "space_group": "P6_3mc", "property": "spin–orbit splittings at the band edges", "method": {"name": "r²SCAN with spin–orbit coupling", "program": "dft", "known_error": "In our tests on 11 semiconductors with no atom heavier than tellurium, r²SCAN's split-off energies were typically 5% under the measured ones (in Carrier and Wei, arXiv:cond-mat/0403409), while its gaps are usually too narrow, and its spin splittings have had only one test against measurement (Sakano et al., arXiv:1205.3005)."}, "notes": ["The bands, and so the gap, were made self-consistent with spin–orbit coupling, with no atom moved.", "The remaining notes are on the crystal's structure and ground state.", "The gap in r²SCAN is typically 20 to 30% too narrow, by our tests."], "values": {"r²SCAN_gap_without_the_coupling_eV": 2.71, "r²SCAN_gap_with_the_coupling_eV": 2.69, "valence_top_at": "Γ", "conduction_bottom_at": "Γ", "valence_spin_splitting_meV": 0, "valence_spin_splitting_coefficient_α_eV_Å": "under 0.05", "conduction_spin_splitting_meV": 0, "conduction_spin_splitting_coefficient_α_eV_Å": "under 0.05"}, "measured": ["Measured on ZnS (zinc blende, F-43m): band gap 3.7 eV.", "Measured on ZnS (phase not stated): band gap 3.66 eV (300 K).", "Measured on ZnS (zincblende, F-43m): band gap 3.7 eV (300 K)."], "structure": {"cell": {"a": 3.811, "c": 62.244}, "sites": [["Zn", "2a", 0, 0, 0], ["Zn", "2a", 0, 0, 0.15], ["Zn", "2a", 0, 0, 0.2999], ["Zn", "2b", "1/3", "2/3", 0.05], ["Zn", "2b", "1/3", "2/3", 0.1999], ["Zn", "2b", "1/3", "2/3", 0.3499], ["Zn", "2b", "1/3", "2/3", 0.45], ["Zn", "2b", "1/3", "2/3", 0.6], ["Zn", "2b", "1/3", "2/3", 0.7499], ["Zn", "2b", "1/3", "2/3", 0.9], ["S", "2a", 0, 0, 0.0375], ["S", "2a", 0, 0, 0.1874], ["S", "2a", 0, 0, 0.3374], ["S", "2b", "1/3", "2/3", 0.0875], ["S", "2b", "1/3", "2/3", 0.2374], ["S", "2b", "1/3", "2/3", 0.3874], ["S", "2b", "1/3", "2/3", 0.4875], ["S", "2b", "1/3", "2/3", 0.6375], ["S", "2b", "1/3", "2/3", 0.7874], ["S", "2b", "1/3", "2/3", 0.9375]], "relaxed_in": "r²SCAN", "starting_structure": "a calculated one from the Materials Project"}, "ground_state": {"method": "r²SCAN", "program": "dft", "energy_above_hull_meV_per_atom": 0, "magnetic_order": "none"}, "notes_on_the_results": {"notes": ["Without the coupling, the conduction edge at Γ has three levels within 195 meV. With it, the second pair of levels there lies 173 meV higher than the first, and the third 195 meV higher. The closest fit to one threefold level has a split-off energy of under 1 meV. That doesn't count as a value, since unrelated levels can fit so small an energy by chance.", "Without the coupling, the valence edge isn't a threefold level that lies clear of the other bands, so it gets no split-off energy.", "Spins at the valence edge: the band's two branches lie within 1 meV of each other. Near Γ they have no splitting that is linear in k, or one with a coefficient under 0.05 eV Å.", "Spins at the conduction edge: the band's two branches lie within 1 meV of each other. Near Γ they have no splitting that is linear in k, or one with a coefficient under 0.05 eV Å."]}, "run_times": {"this_property": ["r²SCAN+SOC single point with band energies (40 atoms, 36 k-points, with a search for the band edges over many further k-points): 3.0 min on 16 vCPUs (AMD EPYC)."]}}